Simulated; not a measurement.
{"formula": "KCN", "space_group": "Pmmn", "property": "the elastic constants, and the bulk, shear and Young's moduli", "method": {"name": "small strains, starting from the crystal as relaxed in MS2", "program": "VASP 6.6.1", "run_in": "MS2", "as_run": ["VASP strained the relaxed crystal, in MS2."], "by_quantity": ["bulk modulus: MS2, Hill's mean", "elastic constant C₁₁, elastic constant C₁₂, elastic constant C₁₃, elastic constant C₃₃, elastic constant C₄₄, elastic constant C₆₆: MS2; in the model cell's axes, which needn't be the real crystal's"], "in_general": "The cell is strained slightly along each independent direction, its atoms are relaxed, and the elastic constants are read from the stresses, in the ground state's own method and magnetic order. The moduli are Hill's means for a dense polycrystal at 0 K. They say how a perfect crystal gives at first, and nothing of when it yields or breaks. Our DFT code, VASP or ABINIT gives the forces and stresses, and our own scripts fit the constants to them. Outside our DFT code they also relax the atoms, and they correct VASP's stress for its cutoff.", "caveats": ["At room temperature it is cubic, with its CN ions oriented at random. This is the ordered orthorhombic form that it takes when cold."]}, "notes": ["VASP strained the relaxed crystal, in MS2."], "caution": "Some of these results are doubtful; see the notes after them.", "structure": {"origin_choice": 2, "cell": {"a": 4.21, "b": 6.097, "c": 5.293}, "sites": [["K", "2a", 0.25, 0.25, 0.2251], ["C", "2b", 0.25, 0.75, 0.3587], ["N", "2b", 0.25, 0.75, 0.1375]], "relaxed_in": "MS2", "starting_structure": "a calculated one from the Materials Cloud three-dimensional crystals database, as copied in the data set Massive Atomic Diversity"}, "values": {"bulk_modulus_in_GPa": 16, "shear_modulus_in_GPa": 6, "Young's_modulus_in_GPa": 16}, "notes_on_the_results": {"notes": ["Elastic constants in GPa (atoms relaxed under strains of about 1%, x along a and y in the plane of a and b): C₁₁ = 27.2, C₁₂ = 3.6, C₁₃ = 19.2, C₂₂ = 31.7, C₂₃ = 5.0, C₃₃ = 39.0, C₄₄ = 2.2, C₅₅ = 5.6, C₆₆ = 4.8.", "A polycrystal, by Hill's mean: bulk modulus 16.5 GPa, shear modulus 5.9 GPa, Young's modulus 15.9 GPa, Poisson's ratio 0.34. The crystal is so anisotropic that the mean is only a rough guide, since Reuss's and Voigt's bounds put the shear modulus between 4.7 and 7.2 GPa."]}, "run_times": {"this_calculation": ["The learned potential PET-OMat, finite-difference Hessian to precondition DFT's relaxation, 7 runs (6 atoms): 10 to 13 s each on 4 vCPUs (AMD EPYC), summing to 79 s.", "VASP, MS2 relaxation in a fixed cell for the elastic constants, 6 runs (6 atoms, 144 k-points): from 91 s (3 steps) to 4.5 min (8 steps) on 16 vCPUs (AMD EPYC), summing to 16 min.", "VASP, MS2 relaxation in a fixed cell for the elastic constants (6 atoms, 144 k-points, 2 steps): 2.0 min on 4 vCPUs (AMD EPYC).", "Together these used 4.5 vCPU-hours."]}}